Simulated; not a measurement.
{"formula": "SrNi2In", "space_group": "R-3m", "property": "relaxed structure and formation energy", "method": {"name": "r²SCAN", "program": "dft", "known_error": "On alloys and other crystals with few anions or none in our tests, it missed measured formation enthalpies by 0.05 eV per atom and volumes by 1.5% on average. Its competing phases and elements may have used any of our builds. Put on one zero, their energies agreed within 0.13 meV per atom in nine of ten, but about one magnetic run in fifty ended in another state."}, "notes": ["A learned potential took the relaxation's first steps, and DFT finished it. No distortion of lower symmetry was looked for, except any that an order of spins or orbitals brings, so the crystal may be unstable against one.", "The hull is built from a list of measured and predicted phases of these elements, in the same method. Most of those were relaxed by a learned potential and then loosely by DFT, which in a few left the potential's cell as it was.", "In our tests the cohesive energies of 22 transition metals missed by 0.4 eV per atom on average, and a compound carries its elements' errors in proportion.", "The states at the Fermi level are averaged over about 0.1 eV.", "The formation energy is relative to fcc Sr (ferromagnetic in r²SCAN, unlike the real metal; the moments lower that metal by about 8 meV per Sr atom), ferromagnetic fcc Ni and tetragonal In."], "structure": {"cell": {"a": 4.382, "c": 15.689}, "sites": [["Sr", "3a", 0, 0, 0], ["Ni", "6c", 0, 0, 0.1845], ["In", "3b", 0, 0, 0.5]], "relaxed_in": "r²SCAN", "before_relaxation": {"source": "a calculated one from the Alexandria database", "space_group": "R-3m", "cell": {"a": 4.434, "c": 15.701}, "sites": [["Sr", "3a", 0, 0, 0], ["Ni", "6c", 0, 0, 0.186], ["In", "3b", 0, 0, 0.5]]}}, "values": {"formation_energy_eV_per_atom": -0.2, "energy_above_hull_meV_per_atom": 82, "cohesive_energy_eV_per_atom": 3.57, "band_gap_eV": 0.0, "states_at_fermi_level_per_eV_per_atom": 0.67, "unenhanced_sommerfeld_coefficient_mJ_per_K2_per_mol_of_atoms": 1.57, "density_g_per_cm3": 6.11, "volume_Å3_per_atom": 21.74, "magnetic_order": "none", "dimensions_of_bonding": 3, "is_polar": false, "nearest_neighbours_Å": {"Ni–In": 2.55, "Sr–Ni": 2.89}, "neighbours": {"Sr": "8 Ni (2 at 2.89 and 6 at 3.44 Å, the nearest two 180° apart) and 6 In at 3.64 Å", "Ni": "3 In at 2.55 Å, 3 Ni at 2.59 Å and 4 Sr (1 at 2.89 and 3 at 3.44 Å)", "In": "6 Ni at 2.55 Å and 6 Sr at 3.64 Å [distorted icosahedron]"}, "lowest_mixture_of_other_formulas": [{"formula": "SrIn", "space_group": "Fdd2", "share_of_atoms": 0.5, "formation_energy_eV_per_atom": -0.564, "structure_is_from": "the Materials Project"}, {"formula": "Ni", "share_of_atoms": 0.5}], "energy_above_that_mixture_meV_per_atom": 82}, "notes_on_the_results": {"notes": ["Another structure of this formula, one from OQMD in space group Pmma, lies 4 meV per atom below the crystal, which counts as a tie, and its volume is about 9% smaller.", "No lower state came from starting with parallel or opposed spins."]}, "run_times": {"relaxation_and_ground_state": ["The learned potential PET-OMat, first guess at the structure, which DFT may not use (4 atoms): 8 s on 4 vCPUs (AMD EPYC).", "r²SCAN single point, 9 runs: from 6 s (4 atoms, 432 k-points, light settings) to 16 s (8 atoms, 256 k-points, spin-polarised, light settings) on 4 vCPUs (AMD EPYC), summing to 87 s.", "r²SCAN single point, 2 runs (8 atoms, 256 k-points, spin-polarised, light settings): 8 to 10 s each on 16 vCPUs (AMD EPYC).", "r²SCAN relaxation (4 atoms, 500 k-points, 5 steps): 11 s on 4 vCPUs (AMD EPYC).", "r²SCAN relaxation (4 atoms, 2,560 k-points, 4 steps): 9 s on 16 vCPUs (AMD EPYC).", "r²SCAN single point with band energies (4 atoms, 675 k-points, bands at 264 k-points): 13 s on 4 vCPUs (AMD EPYC).", "Together these used 15 vCPU-minutes."]}}